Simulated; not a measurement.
{"formula": "MnWO4", "space_group": "I-4m2", "property": "magnetic ordering temperature, exchange couplings and magnons", "method": {"name": "r²SCAN linear response, with a classical Monte Carlo", "program": "The DFT code and UppASD 6.0.2"}, "notes": ["These values belong to the calculated collinear order, which may well not be the real one, and another order would have others.", "The spins are turned slightly, with all the electrons free to relax, and the energy is mapped on E = −Σ J e·e over pairs of unit vectors, so a positive J favours parallel spins.", "The response leaves out the U with which the crystal was relaxed.", "The model leaves out anisotropy, which can hold a collinear order against a small gain.", "The Curie–Weiss temperature is much rougher than an ordering temperature, and can have the wrong sign where couplings compete.", "A coupling's neighbours are the number of such pairs that an atom of its first site has, on average.", "The values leave out spin–orbit coupling.", "The remaining notes are on the crystal's structure and ground state.", "r²SCAN+U can choose the wrong magnetic order, or give one to a crystal that really has none."], "caution": "Some of these results are doubtful; see the notes after them.", "values": {"neel_temperature_K": null, "mean_field_temperature_K": null, "curie_weiss_temperature_K": -82, "model_keeps_the_order": false, "magnon_bandwidth_meV": null, "mean_spins_with_what_they_induce_μB": {"Mn": 4.92}, "chief_couplings": [{"pair": "Mn–Mn", "distance_Å": 3.82, "neighbours": 4, "spins": "opposed", "J_meV": -4.18}, {"pair": "Mn–Mn", "distance_Å": 6.13, "neighbours": 4, "spins": "opposed", "J_meV": -0.63}, {"pair": "Mn–Mn", "distance_Å": 6.13, "neighbours": 4, "spins": "parallel", "J_meV": -0.29}, {"pair": "Mn–Mn", "distance_Å": 7.63, "neighbours": 4, "spins": "parallel", "J_meV": 0.3}, {"pair": "Mn–Mn", "distance_Å": 8.17, "neighbours": 8, "spins": "parallel", "J_meV": -0.23}, {"pair": "Mn–Mn", "distance_Å": 8.17, "neighbours": 8, "spins": "opposed", "J_meV": -0.09}]}, "measured": ["Measured on MnWO4 (monoclinic, P2/c): Curie-Weiss temperature -71 K.", "Measured on MnWO4 (P2/c): Curie-Weiss temperature -72.59 K (high-temperature Curie-Weiss fit with temperature-independent term, DC susceptibility).", "Measured on MnWO4 (P2/c): Curie-Weiss temperature -71.3 K (magnetic susceptibility)."], "structure": {"cell": {"a": 3.816, "c": 11.004}, "sites": [["Mn", "2a", 0, 0, 0], ["W", "2c", 0, 0.5, 0.25], ["O", "4e", 0, 0, 0.2393], ["O", "4f", 0, 0.5, 0.0778]], "relaxed_in": "r²SCAN+U (U = 1.7 eV on Mn and 3 eV on W)", "starting_structure": "a calculated one from the Alexandria database"}, "ground_state": {"method": "r²SCAN+U", "program": "dft", "energy_above_hull_meV_per_atom": 123, "magnetic_order": "antiferromagnetic"}, "notes_on_the_results": {"notes": ["An oxide or a halide without a gap is often a false metal, whose couplings can be far from the real crystal's.", "In this calculation it is a metal.", "All of one atom's couplings add up to: Mn +17.6 meV. In such a sum each counts as positive where it favours this order. The model fades them out between 12 and 24 Å, and each sum is of the faded ones, though the chief couplings are given whole. In the model, parallel spins lie 19 meV per spin above this order, with the structure held.", "Cooled in UppASD, the model ends in a spiral or canted state, 0.02 meV per spin below this order. That gain is 0.2% of the cooled state's energy. In that state the Mn–Mn pairs at 6.13 Å that are opposed in this order have a mean cosine of 0.00, and the Mn–Mn pairs at 6.13 Å that are parallel in this order have a mean cosine of 0.00.", "In a classical Monte Carlo (UppASD) the cooled state orders at 31 K, against 68 K in mean field. Since that state isn't the collinear order that was calculated, neither of its temperatures is given as a value. Couplings from small turns may not hold so far from the calculated order, so they suggest only that turning some spins would lower it. In one direction its order has next to no stiffness, since its layers or chains are hardly coupled or since couplings cancel, and a lone layer or chain of such spins never quite orders. So the Monte Carlo's figure is only an estimate: the temperature at which the order spreads across the finite sample that was simulated, or across one of its layers. Whether and where the real crystal orders would depend on its anisotropy and on quantum fluctuations, which are left out.", "The response is on a k-mesh of 675 points, with a smearing of 0.1 eV.", "A metal's distant couplings converge slowly. In our test on 142 metals of up to 16 atoms, by the force theorem, a k-mesh 1.5 times as fine, with the couplings faded out by 36 Å, changed the mean-field temperature by a median 1%. It changed those stiffnesses and magnon speeds that we would give as values by a median 3%, and one in ten by over 14%, and it reversed the order's stability against small turns in 9 of the metals.", "The remaining notes are on the crystal's structure and ground state.", "The crystal lies 123 meV per atom above another structure of this formula, a measured one (COD 9013908) in space group P2/c.", "The crystal comes out as a metal with its U, which suits insulators: a U favours moments, and an order of charges or orbitals that would open a gap can be missed."]}, "run_times": {"this_property": ["r²SCAN single point (12 atoms, 96 k-points, spin-polarised, light settings): 39 s on 4 vCPUs (Intel Xeon).", "r²SCAN single point with exchange couplings (12 atoms, 675 k-points, spin-polarised): 6.8 min on 16 vCPUs (Intel Xeon).", "UppASD, classical Heisenberg Monte Carlo temperature scan with the model's ground state and spin waves (2 spins and 732 couplings per cell, supercells of some thousands of spins): 5.4 min on 2 vCPUs (AMD EPYC).", "Together these used 2.1 vCPU-hours."]}}